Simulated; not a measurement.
{"material": "amorphous In₁₇Se₈₃", "nominal_atomic_percent": {"In": 17.0, "Se": 83.0}, "how_its_cells_were_made": "A learned potential (a NEP) cooled 6 melts of about 100 atoms (starting temperature 1200 K) at 0.7 to 2.1 K/ps, under 0.3 GPa, and another, PET-MAD, annealed them. VASP, in r²SCAN+rVV10 without spin, then relaxed each glass's atoms and volume at 0 K. The melts were cooled under a load, which was chosen to bring six trial glasses near their measured densities. So fast a quench leaves more disorder than a real glass has, and the composition may really crystallise or unmix.", "cells": 6, "density": {"method": "The volume that VASP's r²SCAN+rVV10 gave after the learned potential's quench.", "known_error": "It was about 4% under the measured density in 32 chalcogenide glasses and films.", "g_per_cm3": 4.81}, "thermal_conductivity": {"method": "Calculated by the harmonic theory of Allen and Feldman, in r²SCAN+rVV10 without spin, by our plane-wave PAW DFT code. That relaxed each cell's atoms again at its volume, to 0.003 eV/Å, and found its force constants by perturbation theory, at 300 eV and Γ. They were interpolated to 4×4×4 wavevectors, with the long-ranged forces of the Born charges. Those forces are left out in cells 1, 2, 3, 4 and 6, where the filled and empty levels at that k-point, which may be a defect's, lie within 0.5 eV, and the levels there are smeared by 0.05 eV. A mode's diffusivity sums its couplings to the others by the heat flux, and we gave that sum's delta function a Gaussian's standard deviation of 0.34 to 0.37 meV, which is four spacings of the lower half of the modes. The modes have Bose–Einstein statistics, and the structure is frozen at every temperature. Anharmonicity, the long free paths of sound waves, any electrons' heat and a film's interfaces are left out.", "known_error": "It usually reads low, and it failed its check on changes. For about 35 chalcogenide glasses and films at room temperature, it gave a median of about 0.75 of the measured value, and 0.6 to 1.15 for eight in ten. Most bulk selenides read about 0.7, as did Ge₂Sb₂Te₅, the best-measured film, while one laboratory's films and two Te-rich glasses mostly read high. It followed the changes among bulk Ge–Ga–Se glasses, but among like tellurides it did worse than assuming none. Other temperatures are unchecked, and many such glasses soften or crystallise below 600 K.", "numerical_tests": "In tests on about ten chalcogenide cells, another k-point moved the value at 300 K by up to 4%, and the recommended 500 eV by about 1% at most. Leaving out the Born charges' forces lowered it by 2 to 6%. VASP's force constants, with our own sum, gave 7% more in one cell. Twice the atoms moved GeSe₂'s by −1 ± 3%.", "at_300_k_w_per_m_k": 0.146, "its_standard_error_over_the_cells": 0.004, "by_cell_at_300_k_w_per_m_k": {"1": 0.162, "2": 0.144, "3": 0.14, "4": 0.139, "5": 0.143, "6": 0.15}, "thermal_diffusivity_at_300_k_mm2_per_s": 0.108, "by_temperature_w_per_m_k": {"100 K": 0.135, "150 K": 0.142, "200 K": 0.144, "250 K": 0.146, "300 K": 0.146, "400 K": 0.147, "500 K": 0.148, "600 K": 0.148}}, "minimum_thermal_conductivity": {"method": "Cahill and Pohl's formula, for comparison, with the speeds of sound from Voigt's averages of VASP's r²SCAN+rVV10 elastic constants. For those a learned potential proposed how the ions follow a strain.", "known_error": "It reads high. For about 35 chalcogenides, the value at 300 K was a median 1.3 times the measured one, and 1.1 to 2.1 for eight in ten. Such cells' Young's moduli average about 14% under the measured ones, so the speeds are probably a little low.", "longitudinal_and_transverse_speeds_km_per_s": [2.32, 1.26], "at_300_k_w_per_m_k": 0.28, "at_high_temperature_w_per_m_k": 0.28}, "thermodynamics": {"method": "Our harmonic sums over the same r²SCAN+rVV10 modes of our DFT code, at constant volume.", "known_error": "They weren't checked against measurements. They leave out anharmonicity, expansion, the glass transition and the configurational entropy.", "heat_capacity_j_per_g_k": {"100 K": 0.217, "150 K": 0.252, "200 K": 0.268, "250 K": 0.277, "300 K": 0.281, "400 K": 0.286, "500 K": 0.289, "600 K": 0.29}, "vibrational_entropy_at_300_k_j_per_k_and_mole_of_atoms": 43.9, "zero_point_energy_mev_per_atom": 23.6}, "vibrations": {"method": "Our sums over the same harmonic r²SCAN+rVV10 modes and Allen–Feldman diffusivities of our DFT code, with the cells pooled. A participation ratio is 1 where all atoms share a mode's energy equally.", "known_error": "They weren't checked against measurements. In four cells of various glasses, VASP's wavenumbers agreed within about 5 cm⁻¹ (root mean square). So small a cell describes the lowest band poorly, and overstates a localised mode's participation ratio.", "columns": ["per cent of the modes", "their mean diffusivity in mm²/s", "per cent of the conductivity at 300 K", "their mean participation ratio at Γ", "per cent of the infrared intensity at Γ, by the Born charges of cell 5"], "by_wavenumber_per_cm": {"0 to 20": [2.8, 0.417, 11.1, 0.32, 0.5], "20 to 40": [10.0, 0.263, 25.4, 0.46, 2.7], "40 to 60": [12.7, 0.193, 23.4, 0.47, 4.6], "60 to 80": [11.7, 0.143, 16.0, 0.45, 5.5], "80 to 100": [9.6, 0.105, 9.6, 0.4, 6.0], "100 to 120": [7.8, 0.071, 5.2, 0.3, 5.9], "120 to 140": [6.0, 0.043, 2.4, 0.21, 9.0], "140 to 160": [4.8, 0.028, 1.2, 0.13, 8.6], "160 to 180": [5.9, 0.028, 1.5, 0.14, 10.0], "180 to 200": [5.1, 0.029, 1.3, 0.13, 14.4], "200 to 220": [6.0, 0.022, 1.1, 0.13, 17.7], "220 to 240": [5.5, 0.019, 0.9, 0.11, 9.3], "240 to 260": [5.8, 0.011, 0.5, 0.08, 3.3], "260 to 280": [5.4, 0.007, 0.3, 0.06, 1.8], "280 to 300": [0.8, 0.002, 0.0, 0.03, 0.5], "300 to 320": [0.1, 0.0, 0.0, 0.02, 0.0], "320 to 340": [0.1, 0.0, 0.0, 0.02, 0.2]}}, "notes_on_the_results": {"remarks": ["1 of the 6 melts showed Bragg peaks at first, and ended amorphous only when cooled again, faster."]}, "run_times": ["r²SCAN+rVV10 relaxation, perturbation theory and Allen–Feldman sums in our DFT code, 5 runs (97 to 104 atoms): 982 to 1,306 s each on 16 vCPUs (AMD EPYC).", "r²SCAN+rVV10 relaxation, perturbation theory with a field and Allen–Feldman sums in our DFT code (103 atoms): 1,336 s on 16 vCPUs (AMD EPYC)."]}